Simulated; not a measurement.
{"formula": "C10H10Br2N2O3", "space_group": "P-1", "property": "relaxed structure and formation energy", "method": {"name": "r²SCAN+rVV10", "program": "dft", "known_error": "On molecular and organic crystals with hydrogen in our tests, none with a Hubbard U, it put 14 formation energies 0.1 eV per atom below their measured enthalpies, and made volumes 5% too small, on average. Its competing phases and elements may have used any of our builds. Put on one zero, their energies agreed within 0.13 meV per atom in nine of ten, but about one magnetic run in fifty ended in another state."}, "notes": ["The hull is built from a list of measured and predicted phases of these elements, in the same method. Most of those were relaxed by a learned potential and then loosely by DFT, which in a few left the potential's cell as it was.", "The formation energy leaves out zero-point energy, which matters with so much hydrogen, and in our tests those of compounds rich in N–H bonds lay 0.06 to 0.19 eV per atom below their measured enthalpies.", "The cohesive energy is relative to free atoms, and not to free molecules.", "An organic compound can lie far above the hull and still keep, since its bonds change only over high barriers.", "The groups are judged by their atoms' distances, and leave out bonds to metals.", "A label such as C1 counts that element's sites, in the structure's order.", "The formation energy is relative to graphite, H₂ molecules, O₂ molecules, N₂ molecules and solid Br₂.", "Our list of phases has no other structure of this formula, so none was compared.", "In a crystal of molecules, the gap in r²SCAN+rVV10 was typically 35 to 45% narrower than by G₀W₀ in our tests."], "caution": "Some of these results are doubtful; see the notes after them.", "values": {"formation_energy_eV_per_atom": -0.245, "energy_above_hull_meV_per_atom": 294, "cohesive_energy_eV_per_atom": 4.75, "band_gap_eV": 3.36, "gap_is_direct": false, "least_direct_gap_eV": 3.5, "density_g_per_cm3": 2.1, "volume_Å3_per_atom": 10.74, "magnetic_order": "none", "covalent_groups_of_non_metals_per_formula_unit": {"C10H10Br2N2O3": 1}, "dimensions_of_bonding": 0, "is_polar": false, "nearest_neighbours_Å": {"H–N": 1.03, "C–H": 1.08, "C–O": 1.21, "C–N": 1.35, "C–C": 1.38, "C–Br": 1.86}, "neighbours": {"C1": "3 H at 1.09 Å and 1 O at 1.45 Å", "C2": "2 O at 1.21 and 1.34 Å (123° apart) and 1 C at 1.50 Å", "C3": "1 O at 1.24 Å, 1 N at 1.35 Å and 1 C at 1.45 Å", "C4": "2 H at 1.09 and 1.10 Å (109° apart) and 2 C at 1.50 and 1.53 Å (C–C–C 111°)", "C5": "2 H at 1.09 Å (107° apart), 1 N at 1.45 Å and 1 C at 1.52 Å (N–C–C 111°)", "C6": "1 N at 1.38 Å and 2 C at 1.38 and 1.45 Å", "C7": "1 H at 1.09 Å, 1 N at 1.46 Å and 2 C at 1.52 and 1.53 Å", "C8": "1 H at 1.08 Å and 2 C at 1.38 and 1.41 Å (C–C–C 106°)", "C9": "1 N at 1.36 Å, 1 C at 1.39 Å (N–C–C 108°) and 1 Br at 1.86 Å", "C10": "2 C at 1.39 and 1.41 Å (108° apart) and 1 Br at 1.87 Å", "H1, H2, H4, H5, H6, H7, H8, H9 and H10": "1 C at 1.08 to 1.10 Å", "H3": "1 N at 1.03 Å, facing 1 O at 1.77 Å (N–H···O 177°)", "O1": "2 C at 1.34 and 1.45 Å (114° apart)", "O2 and O3": "1 C at 1.21 to 1.24 Å", "N1": "1 H at 1.03 Å and 2 C at 1.35 and 1.45 Å (C–N–C 122°)", "N2": "3 C (1 at 1.36, 1 at 1.38 and 1 at 1.46 Å)", "Br1 and Br2": "1 C at 1.86 to 1.87 Å"}, "lowest_mixture_of_other_formulas": [{"formula": "NH4Br", "space_group": "P-43m", "share_of_atoms": 0.444, "formation_energy_eV_per_atom": -0.6, "structure_is_from": "the Materials Project"}, {"formula": "C", "share_of_atoms": 0.333}, {"formula": "CO2", "space_group": "Pa-3", "share_of_atoms": 0.111, "formation_energy_eV_per_atom": -1.384, "structure_is_from": "the Materials Project"}, {"formula": "H2O", "space_group": "R-3", "share_of_atoms": 0.111, "formation_energy_eV_per_atom": -1.067, "structure_is_from": "the Materials Project"}], "energy_above_that_mixture_meV_per_atom": 294}, "structure": {"cell": {"a": 8.131, "b": 9.21, "c": 9.778, "alpha": 62.08, "beta": 82.56, "gamma": 64.19}, "sites": [["C", "2i", 0.0542, 0.1886, 0.2675], ["C", "2i", 0.1657, 0.7784, 0.8907], ["C", "2i", 0.1788, 0.6119, 0.4232], ["C", "2i", 0.2019, 0.8045, 0.0225], ["C", "2i", 0.2846, 0.4848, 0.2393], ["C", "2i", 0.3185, 0.6801, 0.3734], ["C", "2i", 0.3528, 0.6302, 0.1421], ["C", "2i", 0.3809, 0.758, 0.4336], ["C", "2i", 0.4657, 0.2561, 0.7732], ["C", "2i", 0.4831, 0.2011, 0.6599], ["H", "2i", -0.0228, 0.3302, 0.2423], ["H", "2i", -0.0153, 0.8946, 0.6233], ["H", "2i", 0.0647, 0.4756, 0.3867], ["H", "2i", 0.0772, 0.8457, 0.0784], ["H", "2i", 0.2016, 0.146, 0.2738], ["H", "2i", 0.2162, 0.4691, 0.1614], ["H", "2i", 0.2476, 0.9133, -0.0271], ["H", "2i", 0.3345, 0.7781, 0.5345], ["H", "2i", 0.4019, 0.3544, 0.3035], ["H", "2i", 0.47, 0.576, 0.0845], ["O", "2i", -0.0132, 0.8379, 0.8565], ["O", "2i", 0.0867, 0.6286, 0.5309], ["O", "2i", 0.2849, 0.7112, 0.822], ["N", "2i", 0.1542, 0.5355, 0.3436], ["N", "2i", 0.4141, 0.6704, 0.2485], ["Br", "2i", 0.3059, 0.242, 0.9278], ["Br", "2i", 0.3502, 0.0878, 0.6423]], "relaxed_in": "r²SCAN+rVV10", "before_relaxation": {"source": "a measured one from the Crystallography Open Database", "space_group": "P-1", "cell": {"a": 8.168, "b": 9.279, "c": 9.875, "alpha": 65.47, "beta": 80.99, "gamma": 67.69}, "sites": [["C", "2i", 0.027, 0.1396, 0.2801], ["C", "2i", 0.1824, 0.7696, 0.9053], ["C", "2i", 0.1884, 0.6086, 0.4292], ["C", "2i", 0.2169, 0.7936, 0.0385], ["C", "2i", 0.2834, 0.4947, 0.2336], ["C", "2i", 0.3322, 0.6769, 0.3783], ["C", "2i", 0.3556, 0.6358, 0.1415], ["C", "2i", 0.4047, 0.7459, 0.4408], ["C", "2i", 0.4565, 0.2512, 0.7739], ["C", "2i", 0.4623, 0.2093, 0.6559], ["H", "2i", 0.0176, 0.252, 0.2597], ["H", "2i", 0.0511, 0.8938, 0.6411], ["H", "2i", 0.0659, 0.5143, 0.36], ["H", "2i", 0.1097, 0.8177, 0.0922], ["H", "2i", 0.1451, 0.0656, 0.3083], ["H", "2i", 0.2246, 0.477, 0.1694], ["H", "2i", 0.2578, 0.8859, 0.0053], ["H", "2i", 0.3712, 0.7604, 0.5321], ["H", "2i", 0.3792, 0.3941, 0.2815], ["H", "2i", 0.4526, 0.5958, 0.0836], ["O", "2i", 0.0199, 0.8678, 0.8525], ["O", "2i", 0.1007, 0.62, 0.54], ["O", "2i", 0.2863, 0.6786, 0.8509], ["N", "2i", 0.1593, 0.5363, 0.3462], ["N", "2i", 0.4184, 0.6775, 0.2471], ["Br", "2i", 0.3054, 0.2288, 0.9363], ["Br", "2i", 0.3142, 0.1109, 0.6297]]}}, "measured": ["The calculation began from the structure of COD 7051461 (Banwell et al., New Journal of Chemistry, 1999, doi:10.1039/a903330k)."], "notes_on_the_results": {"notes": ["DFT reaches this structure both by itself and after a learned potential has taken the relaxation's first steps. No distortion of lower symmetry was looked for, except any that an order of spins or orbitals brings, so the crystal may be unstable against one.", "The crystal's relaxation moved far from the starting structure.", "Its volume ends 8% smaller than in the measured structure from which it began. The calculation leaves out thermal and zero-point expansion.", "The strongest bonds, judged by their lengths, form separate C₁₀H₁₀O₃N₂Br₂ groups, and the shortest contact between those is H–O at 1.77 Å. Between atoms other than H it is O–N at 2.80 Å.", "No moments survive from a start with parallel spins.", "The band gap is indirect, from the zone-boundary point k = (0.5, 0, −0.5) to a point near k = (−0.12, 0.19, 0.2). The least direct gap lies at a point near k = (−0.31, 0.04, 0.15). Here k is in the reciprocal axes of the conventional cell."]}, "run_times": {"relaxation_and_ground_state": ["The learned potential PET-MAD, first guess at the structure, which DFT may not use (54 atoms): 28 s on 4 vCPUs (Intel Xeon).", "r²SCAN+rVV10 single point, 2 runs (54 atoms, 18 k-points, spin-polarised): 26 to 30 s each on 16 vCPUs (Intel Xeon).", "r²SCAN+rVV10 relaxation, 5 runs (54 atoms): from 7 s (12 k-points, 2 steps) to 63 s (18 k-points, 21 steps) on 16 vCPUs, summing to 2.2 min.", "r²SCAN+rVV10 single point with band energies, 3 runs (54 atoms, 3×3×3 k-mesh): from 20 s (bands at 15 k-points) to 55 s (bands at 97 k-points) on 16 vCPUs (Intel Xeon), summing to 1.8 min.", "Together these used 81 vCPU-minutes."]}}